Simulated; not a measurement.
{"capacitor": "A film of polar (Pca2₁) HfO₂ (111), 6 cation planes thick, at the polar bulk's lattice, between Si-ended CoSi₂(111) electrodes", "model": "It's a periodic stack at 0 K, which starts as one domain with abrupt, coherent interfaces, though the search may move their outermost anions. One slab of the electrode joins the film's top to the next image's bottom, which shorts the capacitor. The cell's area is 44.9 Å², each plane has 4 of the film's cations, and the electrodes are strained onto it. Unless a change is named, the film starts stoichiometric, with each face ending in a whole plane of O, one for each outermost cation. Its polar axis is at about 55° to its normal. Polarisation is counted from the cubic fluorite's, with every O kept between its two planes of cations.", "method": "Plane-wave PAW DFT in VASP 6.6.1 at 520 eV, with 4 irreducible k-points, Gaussian smearing of 0.15 eV and no spin. For each face the learned potential PET-MAD proposed structures, from a basin-hopping search of the registry and the outermost atoms' places, at one orientation of the electrode. Where it found several low ones, they were ranked by three DFT steps each, in a film of 4 cation planes whose middle was held as in the bulk. The whole stack's atoms and its third cell vector were then relaxed in r²SCAN+rVV10, with PET-MAD proposing the steps. Every other method is a single point on that structure. A barrier is the distance from the Fermi level to the film's band edge, extrapolated to its outermost cations along the straight line of the electrostatic potential at its middle's atoms, whose slope is the field. In a polar (001) fluorite that line is fitted with a tail from each face, which falls to 31% a plane, so its field is the one that the middle would have without the faces' distortions. r²SCAN+rVV10's edges are those of a crystal that repeats the film's middle, on a Γ-centred mesh and without spin–orbit coupling. Each other method's edges are those, moved by its difference from r²SCAN+rVV10 in the bulk. r²SCAN+rVV10, PBEsol, LDA and RPBE, whose gaps are too small, are each self-consistent in the whole stack. The values with HSE06's edges keep r²SCAN+rVV10's potential and Fermi level in the stack. The polarisation is the Berry phase of the crystal that repeats the middle, and the displacement field adds the electrons' response to the film's field, by PBEsol's optical permittivity. A layer's offset is null where it lacks a fifth or more of the bulk's anions. A contact is a pair within 1.2 times the sum of its covalent radii, and isn't a bond where anions lie between two metals.", "known_errors": "These ideal interfaces miss our marks against measured ones, which are rough, oxidised and full of defects. Our 52 barriers with HSE06's edges are a mean of 0.6 eV (28%) off, counting three that we couldn't calculate as wholly wrong, and their changes between electrodes 0.47 eV (94%), with 71% of signs right. In GaN the Fermi level always came out too near the valence band, by up to 1.2 eV. In our own tests, HSE06 in the whole stack differed from its edges alone by a mean of 0.15 eV, and by up to 0.7 (25%). An electrode twice as thick moved two stacks' barriers by up to 0.07 eV (3%), and Quantum ESPRESSO matched VASP's PBEsol barriers to a mean of 0.01 eV (under 1%). The barriers' changes on switching also miss our mark. Eight are a mean of 0.7 eV (130%) from measured ones, which is worse than guessing no change. SrRuO₃'s screening length on BaTiO₃ is 2.1 and 3.4 times two measured ones. An electrode twice as thick moved two stacks' changes by 0.05 eV (14 and 10%). Faces of nearly the same energy can have very different barriers, and the search can miss a lower one. Between HfO₂, Hf₀.₅Zr₀.₅O₂ and ZrO₂ on one electrode, beyond the usual shift between those films, 30% of the barriers differed by over 0.25 eV (14% of their mean), and the worst by 2.5 eV, which can reverse the change on switching. So such a difference may come from the face that was found, and not from the film or electrode.", "numerical_checks": "The relaxation took 5 DFT points, and left a largest force of 0.021 eV/Å. A single point with spin ended with no moment over 0.05 µB. A finer k-mesh moves PBEsol's barriers by up to 0.026 eV (0.6% of its gap), and the voltage across the film from 0.272 to 0.262 V (by 4%).", "doubts": ["The electrode is strained by up to 5.3%."], "the_film's_bulk": {"lattice": "stress-free", "atoms_in_its_cell": 12, "that_cell's_r²SCAN+rVV10_edges_A": [5.221, 5.012, 5.035], "angles_deg": [90.0, 90.0, 90.0], "gaps_eV": {"r²SCAN+rVV10": 4.95, "PBEsol": 4.36, "LDA": 4.28, "RPBE": 4.54, "TASK": 5.82, "HSE06": 6.12}, "the_polar_phase's_r²SCAN+rVV10_polarisation_across_the_film_uC_per_cm2": 32.0, "its_PBEsol_optical_permittivity": 5.09}, "the_electrodes": {"crystal": "fluorite-type CoSi₂", "face": "Si-ended CoSi₂(111)", "r²SCAN+rVV10_bulk_a_b_c_A": [5.307, 5.307, 5.307], "principal_strains_to_fit_the_film_percent": [-2.8, -5.3], "atomic_planes": 9, "atoms_in_its_first_plane": {"Si": 4}}, "on_switching": {"about": "The downward state is the upward one inverted. Each polarity has its own lowest interfaces, so these include any change in their bonding or registry, which a real electrode may not follow. The effective screening length is ε₀ times the barrier's change over the displacement field's, and is negative where that bonding outweighs the imperfect screening.", "either_electrode": {"electron_barrier_with_the_polarisation_pointing_away_less_towards_it_eV": {"r²SCAN+rVV10": -0.29, "PBEsol": -0.27, "LDA": -0.27, "RPBE": -0.28, "the_methods_agree_in_sign": "yes", "PBEsol_on_a_finer_k-mesh": -0.26}, "r²SCAN+rVV10_effective_screening_length_A": -0.036}}, "polarised_upwards": {"outcome": "It stays polar, with 110% of the bulk's polarisation across its middle.", "between_the_outermost_cation_planes_A": 14.7, "barriers_at_the_bottom_and_top_eV": {"HSE06's edges on r²SCAN+rVV10's line-up": {"for_electrons": [2.2, 2.49], "for_holes": [3.93, 3.64]}, "r²SCAN+rVV10": {"for_electrons": [1.78, 2.07], "for_holes": [3.19, 2.9]}, "PBEsol": {"for_electrons": [1.5, 1.78], "for_holes": [2.88, 2.6]}, "LDA": {"for_electrons": [1.39, 1.66], "for_holes": [2.91, 2.64]}, "RPBE": {"for_electrons": [1.64, 1.93], "for_holes": [2.92, 2.63]}, "PBEsol_on_a_finer_k-mesh": {"for_electrons": [1.53, 1.79], "for_holes": [2.85, 2.59]}}, "upward_field_in_the_film_MV_per_cm": {"r²SCAN+rVV10": 2.0, "PBEsol": 1.8, "LDA": 1.8, "RPBE": 1.9}, "r²SCAN+rVV10_in_the_middle": {"upward_polarisation_of_its_structure_at_no_field_uC_per_cm2": 35.1, "upward_displacement_field_uC_per_cm2": 36.0, "strain_across_the_film_percent": 0.1}, "r²SCAN+rVV10_cation_planes_from_the_bottom": {"height_A": [0.0, 2.94, 5.88, 8.82, 11.76, 14.7], "cations'_offset_above_their_layer's_anions_A": [0.14, 0.19, 0.18, 0.18, 0.18, 0.23], "that_offset_in_the_bulk_A": [0.17, 0.17, 0.17, 0.17, 0.17, 0.17], "states_at_the_Fermi_level_per_eV_and_cation": [0.025, 0.0012, 6.5e-05, 6.2e-05, 0.0019, 0.031], "nearest_phase_of_each_layer": ["polar upwards, but distorted", "polar upwards", "polar upwards", "polar upwards", "polar upwards", "polar upwards"], "cations'_mean_Bader_charge_e": [2.59, 2.66, 2.66, 2.66, 2.66, 2.56]}, "r²SCAN+rVV10_interfaces": {"bottom": {"outermost_cations_to_the_electrode's_first_plane_A": 2.63, "that_plane's_buckling_A": 0.44, "outermost_non-metals'_heights_beyond_those_cations_A": {"O": [0.44, 0.47, 0.96, 1.17]}, "contacts_from_the_film_to_the_electrode": [{"pair": "O–Si", "per_nm2": 6.7, "shortest_and_mean_A": [1.69, 1.75]}, {"pair": "Hf–Si", "per_nm2": 20.1, "shortest_and_mean_A": [3.08, 3.27]}, {"pair": "Hf–Co", "per_nm2": 4.5, "shortest_and_mean_A": [3.14, 3.24]}], "Bader_charge_of_the_electrode's_nearer_half_e_per_nm2": 2.83, "outermost_non-metals'_mean_Bader_charges_e": {"O": -1.39}, "search": "PET-MAD relaxed 192 structures, and DFT tried 4. In J/m² over the chosen one they had 0.00, 0.16, 0.26, 0.09 in r²SCAN+rVV10, roughly, and 0.00, 0.08, 0.13, 0.21 on PET-MAD."}, "top": {"outermost_cations_to_the_electrode's_first_plane_A": 2.62, "that_plane's_buckling_A": 0.27, "outermost_non-metals'_heights_beyond_those_cations_A": {"O": [-0.05, 0.41, 0.69, 0.84]}, "contacts_from_the_film_to_the_electrode": [{"pair": "O–Si", "per_nm2": 2.2, "shortest_and_mean_A": [1.71, 1.71]}, {"pair": "Hf–Si", "per_nm2": 17.8, "shortest_and_mean_A": [3.05, 3.27]}, {"pair": "Hf–Co", "per_nm2": 8.9, "shortest_and_mean_A": [3.08, 3.34]}], "Bader_charge_of_the_electrode's_nearer_half_e_per_nm2": -0.18, "outermost_non-metals'_mean_Bader_charges_e": {"O": -1.36}, "search": "PET-MAD relaxed 192 structures, and DFT tried 4. In J/m² over the chosen one they had 0.01, 0.00, 0.12, 0.03 in r²SCAN+rVV10, roughly, and -0.11, 0.00, 0.05, 0.06 on PET-MAD."}}, "r²SCAN+rVV10_structure": {"formula": "O48Hf24Si24Co12", "cell_A": [[-3.471, 6.199, 0.0], [-7.237, 0.0, 0.0], [-2.863, 2.266, 27.988]], "only_these_atoms_are_printed": "those from 0.7 Å inside the outermost cations' planes to 3.7 Å outside", "atoms_x_y_z_A": "Co -7.13 6.09 -3.57; Co -3.53 6.08 -3.35; Co -5.67 3.16 -3.33; Si -3.74 2.00 -2.83; Si -8.89 5.01 -2.70; Si -7.56 1.99 -2.58; Si -5.39 5.22 -2.39; O -8.23 4.71 -1.17; O -8.14 1.79 -0.96; O -5.59 5.36 -0.58; O -3.44 4.21 -0.47; O -5.56 1.19 -0.44; Hf -7.21 0.01 -0.22; Hf -5.15 3.16 -0.03; Hf -3.92 0.03 0.04; Hf -8.97 3.29 0.21; O -3.37 1.96 0.53; O -5.05 5.52 14.06; Hf -6.67 4.24 14.53; O -8.58 3.48 14.65; Hf -3.24 4.30 14.68; Hf -1.04 1.28 14.71; Hf -4.95 1.37 14.88; O -6.63 0.11 15.11; O -4.99 3.43 15.39; O -2.94 1.59 15.54; Si -3.07 2.07 17.18; Si -8.41 5.25 17.29; Si -6.73 2.21 17.36; Si -4.76 5.30 17.44; Co -4.92 1.14 17.95; Co -2.95 4.16 17.97; Co -6.60 4.30 18.08; Co -1.27 1.20 18.12"}}, "run_times": ["r²SCAN+rVV10 relaxation of the film's bulk crystal in VASP (12 atoms): 676 s on 32 vCPUs (AMD EPYC).", "r²SCAN+rVV10, PBEsol, LDA, RPBE, TASK band edges of the film's bulk crystal in VASP (12 atoms): 71 s on 32 vCPUs (AMD EPYC).", "HSE06 band edges of the film's bulk crystal in VASP (12 atoms): 1,942 s on 32 vCPUs (AMD EPYC).", "r²SCAN+rVV10 Berry phases and PBEsol optical permittivity of the film's bulk crystal in VASP (12 atoms): 841 s on 32 vCPUs (AMD EPYC).", "r²SCAN+rVV10 relaxation of an electrode's bulk crystal in VASP (12 atoms): 708 s on 16 vCPUs (AMD EPYC).", "search for an interface's structure with the learned potential PET-MAD, 2 runs (72 atoms): 394 to 620 s each on 32 vCPUs (AMD EPYC).", "first relaxation of a capacitor with the learned potential PET-MAD, 8 runs (84 to 108 atoms): 15 to 23 s each on 8 vCPUs (AMD EPYC, Intel Xeon).", "r²SCAN+rVV10 relaxation of a capacitor in VASP, with steps from PET-MAD, 8 runs (84 to 108 atoms): 1,154 to 2,413 s each on 32 vCPUs (AMD EPYC, Intel Xeon).", "r²SCAN+rVV10 single point of a capacitor in VASP, with Bader charges by critic2 (108 atoms): 827 s on 32 vCPUs (AMD EPYC).", "PBEsol, LDA, RPBE single points of a capacitor in VASP (108 atoms): 820 s on 32 vCPUs (AMD EPYC).", "PBEsol single point of a capacitor in VASP (108 atoms): 379 s on 32 vCPUs (AMD EPYC).", "r²SCAN+rVV10 single point of a capacitor with spin in VASP (108 atoms): 1,513 s on 32 vCPUs (AMD EPYC).", "single points of a capacitor in VASP, with no result: 1,982 s on 32 vCPUs (AMD EPYC).", "r²SCAN+rVV10 band edges and Berry phase of a crystal that repeats the film's middle in VASP (12 atoms): 68 s on 32 vCPUs (Intel Xeon)."]}